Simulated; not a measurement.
{"formula": "Ag2CO3", "space_group": "P2_1/m", "property": "effective masses", "method": {"name": "r²SCAN without spin–orbit coupling or phonons, as the bare bands' conductivity masses, averaged over each edge's carriers at 300 K", "program": "The DFT code and BoltzTraP2 26.3.1"}, "notes": ["A carrier's mass is the harmonic mean over directions.", "The distance to the next band is the least at one k-point, among the states within 0.1 eV of the edge.", "Coordinates of k are in the reciprocal axes of the conventional cell.", "The remaining notes are on the crystal's structure and ground state.", "r²SCAN puts Cu's and Ag's filled d levels too high, so such a compound's gap is typically 0.8 to 1.5 eV too narrow, and can close."], "caution": "Some of these results are doubtful; see the notes after them.", "structure": {"cell": {"a": 3.181, "b": 9.642, "c": 4.904, "beta": 93.62}, "sites": [["Ag", "4f", 0.236, 0.0716, 0.2007], ["C", "2e", 0.797, 0.25, 0.7148], ["O", "2e", 0.9738, 0.25, 0.9603], ["O", "4f", 0.2906, 0.6348, 0.4068]], "relaxed_in": "r²SCAN", "starting_structure": "a measured one from the Crystallography Open Database"}, "values": {"electron_mass_mₑ": 0.73, "electron_masses_by_direction_mₑ": {"along b": 0.39, "at 13° from the normal to the ab plane": 0.98, "at 13° from a": 1.9}, "electron_density_of_states_mass_mₑ": 0.9, "effective_density_of_conduction_states_at_300_K_per_cm3": 2.1e+19, "conduction_bottom_at": "Γ", "distance_to_the_next_conduction_band_eV": 1.63, "hole_mass_mₑ": 1.2, "hole_masses_by_direction_mₑ": {"at 26° from the normal to the ab plane": 0.81, "along b": 0.84, "at 26° from a": 37}, "hole_density_of_states_mass_mₑ": 2.8, "effective_density_of_valence_states_at_300_K_per_cm3": 1.2e+20, "valence_top_at": "zone-boundary point k = (0, 0, 0.5)", "distance_to_the_next_valence_band_eV": 0.92}, "ground_state": {"method": "r²SCAN", "program": "dft", "energy_above_hull_meV_per_atom": 0, "magnetic_order": "none"}, "notes_on_the_results": {"notes": ["The gap of these bands, 0.81 eV, is well under HSE06's with spin–orbit coupling, 1.88, so their edges may be other states than the real ones, or have other shapes."], "on_the_method": {"known_error": "These bands' gap is far from HSE06's, which our tests don't cover, and a light band's mass can then be off by a factor of two or more."}}, "run_times": {"this_property": ["r²SCAN single point with band energies, 5 runs (12 atoms, 160 k-points): from 9 s (bands at 124 k-points) to 16 s (bands at 320 k-points) on 16 vCPUs (Intel Xeon), summing to 63 s.", "BoltzTraP2, band interpolation and Boltzmann transport (12 atoms, 3 bands, 638 irreducible k-points): 12 s on 4 vCPUs (AMD EPYC).", "Together these used 18 vCPU-minutes."]}}